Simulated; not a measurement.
{"formula": "CdZn3Te4", "space_group": "P-43m", "property": "point defect", "of": {"defect": "interstitial Zn"}, "method": {"name": "HSE06 supercell at one k-point, with the atoms held where r²SCAN+rVV10 left them after a search in PBEsol, and corrected for its size", "program": "VASP 6.6.1, with our DFT code for the band gap and the permittivities, and pydefect 0.10.1 for the correction", "known_error": "This sort of defect wasn't checked systematically, but donors' levels deeper than 0.1 eV were 0.3 eV from measured ones on average, and anion vacancies' 0.5 eV."}, "notes": ["Charges from +2 to −2 were calculated, in a supercell of 48 atoms whose images lie 10.7 Å apart. There, at one mean-value k-point, away from Γ, VASP relaxed ten defect structures with PBEsol, and then, with r²SCAN+rVV10, the best at each charge that the defect held. A relaxation stops, often at its first step in the second functional, once it is predicted to gain under 4 meV more in the first or 8 meV in the second, and that gain is counted. One that runs out of steps may have up to 50 meV left. The size correction (after Kumagai and Oba) uses a static permittivity of 10.5.", "Each charge's spin was chosen in PBEsol, at a k-point that splits degenerate levels, so a higher one may be the true one. Only its likeliest places were calculated, so a lower one may have been missed. Only the nearest neighbours are listed, so longer bonds may be left out.", "The remaining notes are on the crystal's structure and ground state.", "The gap in r²SCAN+rVV10 is typically 20 to 30% too narrow, by our tests.", "With spin–orbit coupling a gap in r²SCAN+rVV10 is usually too narrow, so it needn't be nearer the real one than the gap without."], "structure": {"cell": {"a": 6.192}, "sites": [["Cd", "1a", 0, 0, 0], ["Zn", "3c", 0, 0.5, 0.5], ["Te", "4e", 0.2598, 0.2598, 0.2598]], "relaxed_in": "r²SCAN+rVV10", "starting_structure": "an ordered model of a disordered alloy, made by putting other elements into a structure from the Materials Project or the Crystallography Open Database and relaxing it with the learned potential PET-OMat"}, "values": {"host_band_gap_eV": 2.04, "stable_charges": [2, 1, 0], "transition_levels": [{"charges": "+2/+1", "above_valence_band_eV": 1.28, "below_conduction_band_eV": 0.76}, {"charges": "+1/0", "above_valence_band_eV": 1.57, "below_conduction_band_eV": 0.47}]}, "ground_state": {"method": "r²SCAN+rVV10", "program": "our DFT code", "energy_above_hull_meV_per_atom": 11, "magnetic_order": "none"}, "notes_on_the_results": {"notes": ["VASP then ran HSE06 on four of the defect's structures and on the perfect cell, with the atoms held. Those are the states that were stable in r²SCAN or might become so, and the hybrid hasn't tested any other charge. The valence-band top is the perfect cell's highest level, moved by r²SCAN's step from its k-point to the true top, and the gap of 2.0 eV is HSE06's by our DFT code. These values leave out spin–orbit coupling, which narrows the ground state's gap by 0.27 eV.", "As the Fermi level rises through the gap, the defect's charge goes from +2 to +1, then 0. (+2/+1) lies 1.28 eV above the valence-band top and 0.76 eV below the conduction-band bottom. (+1/0) lies 1.57 eV above the valence-band top and 0.47 eV below the conduction-band bottom. No negative state was found to be stable in the gap.", "Counting from the valence-band top, the study from r²SCAN+rVV10's energies, in the same gap, has (+2/+1) at 1.15 eV; (+1/0) at 1.46 eV.", "At a charge of +2, it has 4 Te at 2.65 Å and 6 Zn at 3.18 to 3.22 Å. At a charge of +1, with one unpaired electron and 41% of the atoms' spin on one Zn, it has 4 Te at 2.79 Å, 4 Zn at 3.12 to 3.18 Å and 2 Cd at 3.16 Å. At a charge of 0, it has 4 Te at 2.89 Å, 4 Zn at 3.05 to 3.11 Å and 2 Cd at 3.06 Å."]}, "run_times": {"this_property": ["Our DFT code, r²SCAN single point, 2 runs (8 atoms): 6 s (54 k-points) and 10 s (256 k-points) on 4 vCPUs (AMD EPYC).", "Our DFT code, r²SCAN single point with band energies, 3 runs (8 atoms): from 6 s (5×5×5 k-mesh, bands at 4 k-points) to 10 s (54 k-points, bands at 19 k-points) on 4 vCPUs (AMD EPYC), summing to 25 s.", "Our DFT code, HSE06 single point with band energies (8 atoms, 54 k-points, bands at 1 k-point): 18 s on 16 vCPUs (AMD EPYC).", "Our DFT code, r²SCAN DFPT Γ-point phonons, permittivity and Born charges with their ground state (8 atoms, 54 k-points, 6×6×6 k-mesh for the density and further k-points of its own for the field's response): 75 s on 4 vCPUs (AMD EPYC).", "pydefect, finite-size charge corrections, 15 runs: 1 to 3 s each on 4 vCPUs, summing to 29 s.", "Its runs, timed or not, include those on the perfect crystal, and the semilocal search for the defect's structures."]}}